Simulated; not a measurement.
{"formula": "Sr2CuAg2", "space_group": "C2/m", "property": "electric field gradients and quadrupole couplings", "method": {"name": "r²SCAN", "program": "dft", "known_error": "In our tests on 74 crystals, 83 quadrupole couplings of various elements lay typically 10% from the measured ones, and within 25% four times in five, though small ones can be far off."}, "notes": ["The gradients are for atoms at rest. Vzz is the tensor's principal value of largest size. A coupling is the size of eQVzz/h, for the isotope's tabulated quadrupole moment Q (Stone, IAEA, INDC(NDS)-0833, 2021). A site's number counts its element's sites in the structure's order."], "caution": "Some of these results are doubtful; see the notes after them.", "values": {"sites": {"Sr1": {"Vzz_1e21_V_per_m2": 1.75, "asymmetry": 0.68, "isotope": "87Sr", "quadrupole_coupling_size_MHz": 12.9, "highest_NQR_line_MHz": 2.07}, "Sr2": {"Vzz_1e21_V_per_m2": -1.97, "asymmetry": 0.54, "isotope": "87Sr", "quadrupole_coupling_size_MHz": 14.5, "highest_NQR_line_MHz": 2.36}, "Cu": {"Vzz_1e21_V_per_m2": 3.82, "asymmetry": 0.04, "Vzz_axis": "at 88° to its shortest bond (to Ag)", "isotope": "63Cu", "quadrupole_coupling_size_MHz": 20.3, "highest_NQR_line_MHz": 10.2}, "Ag1": {"Vzz_1e21_V_per_m2": 8.68, "asymmetry": 0.04}, "Ag2": {"Vzz_1e21_V_per_m2": -5.75, "asymmetry": 0.73}}}, "structure": {"cell": {"a": 11.578, "b": 4.469, "c": 11.877, "beta": 117.23}, "sites": [["Sr", "4i", 0.0884, 0, 0.3887], ["Sr", "4i", 0.3062, 0, 0.8578], ["Cu", "4i", 0.4166, 0, 0.1786], ["Ag", "4i", 0.0515, 0, 0.9152], ["Ag", "4i", 0.3785, 0, 0.3814]], "relaxed_in": "r²SCAN", "starting_structure": "a calculated one from the Alexandria database"}, "ground_state": {"method": "r²SCAN", "program": "dft", "energy_above_hull_meV_per_atom": 41, "magnetic_order": "none"}, "notes_on_the_results": {"notes": ["By Löwdin's projections, Cu's d orbitals hold 9.82 electrons, and dxy + dx²−y² − (dxz + dyz)/2 − dz² is −0.01, with z along the axis of Vzz. These counts move charge from anions to cations, so they compare only between sites with like neighbours, and to about 0.03 electron. A positive imbalance makes Vzz more positive, but uneven p orbitals, which aren't counted, often outweigh it.", "At Sr1, Sr2, Ag1 and Ag2, a coarser mesh of k-points may change the gradient by up to a quarter, or by 0.04 × 10²¹ V/m² where it is small."]}, "run_times": {"this_property": ["r²SCAN single point with electric field gradients, 2 runs (10 atoms): 28 s (864 k-points) and 49 s (1,512 k-points) on 16 vCPUs (AMD EPYC).", "r²SCAN single point (10 atoms, 400 k-points): 26 s on 16 vCPUs (AMD EPYC).", "Together these used 27 vCPU-minutes."]}}